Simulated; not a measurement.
{"formula": "C18H38N4O7", "space_group": "C2", "property": "electric field gradients and quadrupole couplings", "method": {"name": "r²SCAN+rVV10", "program": "dft", "known_error": "In our tests on 74 crystals, 83 quadrupole couplings of various elements lay typically 10% from the measured ones, and within 25% four times in five, though small ones can be far off."}, "notes": ["The gradients are for atoms at rest. Vzz is the tensor's principal value of largest size. A coupling is the size of eQVzz/h, for the isotope's tabulated quadrupole moment Q (Stone, IAEA, INDC(NDS)-0833, 2021). A site's number counts its element's sites in the structure's order.", "Our tests had no ²H, and no ¹⁴N in a molecule. Where water or a CH₃, NH₃ or NH₄ group turns, a measured coupling is an average, and can be far smaller.", "The remaining notes are on the crystal's structure and ground state.", "In a crystal of molecules, the gap in r²SCAN+rVV10 was typically 35 to 45% narrower than by G₀W₀ in our tests."], "caution": "Some of these results are doubtful; see the notes after them.", "structure": {"cell": {"a": 31.916, "b": 6.183, "c": 5.53, "beta": 92.79}, "sites": [["C", "4c", 0.0416, 0, 0.794], ["C", "4c", 0.0782, 0.1434, 0.7308], ["C", "4c", 0.0986, 0.0655, 0.5026], ["C", "4c", 0.1016, 0.6802, 0.1697], ["C", "4c", 0.1379, 0.7708, 0.3324], ["C", "4c", 0.1665, 0.5887, 0.4325], ["C", "4c", 0.1848, 0.4352, 0.2484], ["C", "4c", 0.2099, 0.2588, 0.3835], ["C", "4c", 0.2125, 0.5522, 0.0737], ["H", "4c", 0.022, 0.5682, 0.082], ["H", "4c", 0.0147, 0.0251, 0.6674], ["H", "4c", 0.0327, 0.0383, 0.9765], ["H", "4c", 0.0346, 0.3923, 0.7625], ["H", "4c", 0.0505, 0.8306, 0.7883], ["H", "4c", 0.0631, 0.4085, 0.5087], ["H", "4c", 0.0833, 0.481, 0.7888], ["H", "4c", 0.1012, 0.1444, 0.8839], ["H", "4c", 0.1232, 0.8149, 0.6999], ["H", "4c", 0.1489, 0.4939, 0.5608], ["H", "4c", 0.1556, 0.8798, 0.2197], ["H", "4c", 0.1587, 0.3586, 0.1446], ["H", "4c", 0.1923, 0.6649, 0.5394], ["H", "4c", 0.1907, 0.1715, 0.5103], ["H", "4c", 0.1958, 0.6815, 0.9759], ["H", "4c", 0.2222, 0.1415, 0.2574], ["H", "4c", 0.2239, 0.4396, 0.9396], ["H", "4c", 0.2366, 0.3297, 0.4866], ["H", "4c", 0.2399, 0.6217, 0.1717], ["O", "2a", 0, 0.4785, 0], ["O", "4c", 0.0667, 0.6478, 0.2559], ["O", "4c", 0.0919, 0.1574, 0.3069], ["O", "4c", 0.1112, 0.641, 0.9541], ["N", "4c", 0.0636, 0.3692, 0.6904], ["N", "4c", 0.1231, 0.8912, 0.5359]], "relaxed_in": "r²SCAN+rVV10", "starting_structure": "a measured one from the Crystallography Open Database"}, "values": {"sites": {"C1": {"Vzz_1e21_V_per_m2": 1.36, "asymmetry": 0.33}, "C2": {"Vzz_1e21_V_per_m2": 3.36, "asymmetry": 0.29}, "C3": {"Vzz_1e21_V_per_m2": 3.53, "asymmetry": 0.31}, "C4": {"Vzz_1e21_V_per_m2": 3.93, "asymmetry": 0.34}, "C5": {"Vzz_1e21_V_per_m2": 2.69, "asymmetry": 0.19}, "C6": {"Vzz_1e21_V_per_m2": 0.93, "asymmetry": 0.16}, "C7": {"Vzz_1e21_V_per_m2": -0.78, "asymmetry": 0.35}, "C8": {"Vzz_1e21_V_per_m2": 0.34, "asymmetry": 0.4}, "C9": {"Vzz_1e21_V_per_m2": 0.38, "asymmetry": 0.58}, "H1": {"Vzz_1e21_V_per_m2": 3.12, "asymmetry": 0.07, "isotope": "2H", "quadrupole_coupling_size_MHz": 0.216, "highest_NQR_line_MHz": 0.165}, "H2": {"Vzz_1e21_V_per_m2": 2.83, "asymmetry": 0.04, "isotope": "2H", "quadrupole_coupling_size_MHz": 0.195, "highest_NQR_line_MHz": 0.148}, "H3": {"Vzz_1e21_V_per_m2": 2.8, "asymmetry": 0.04, "isotope": "2H", "quadrupole_coupling_size_MHz": 0.194, "highest_NQR_line_MHz": 0.147}, "H4": {"Vzz_1e21_V_per_m2": 2.6, "asymmetry": 0.07, "isotope": "2H", "quadrupole_coupling_size_MHz": 0.18, "highest_NQR_line_MHz": 0.138}, "H5": {"Vzz_1e21_V_per_m2": 2.85, "asymmetry": 0.05, "isotope": "2H", "quadrupole_coupling_size_MHz": 0.197, "highest_NQR_line_MHz": 0.15}, "H6": {"Vzz_1e21_V_per_m2": 2.82, "asymmetry": 0.03, "isotope": "2H", "quadrupole_coupling_size_MHz": 0.195, "highest_NQR_line_MHz": 0.148}, "H7": {"Vzz_1e21_V_per_m2": 1.73, "asymmetry": 0.05, "isotope": "2H", "quadrupole_coupling_size_MHz": 0.119, "highest_NQR_line_MHz": 0.091}, "H8": {"Vzz_1e21_V_per_m2": 2.59, "asymmetry": 0.08, "isotope": "2H", "quadrupole_coupling_size_MHz": 0.179, "highest_NQR_line_MHz": 0.138}, "H9": {"Vzz_1e21_V_per_m2": 2.98, "asymmetry": 0.23, "isotope": "2H", "quadrupole_coupling_size_MHz": 0.206, "highest_NQR_line_MHz": 0.166}, "H10": {"Vzz_1e21_V_per_m2": 2.72, "asymmetry": 0.05, "isotope": "2H", "quadrupole_coupling_size_MHz": 0.188, "highest_NQR_line_MHz": 0.143}, "H11": {"Vzz_1e21_V_per_m2": 2.69, "asymmetry": 0.05, "isotope": "2H", "quadrupole_coupling_size_MHz": 0.186, "highest_NQR_line_MHz": 0.142}, "H12": {"Vzz_1e21_V_per_m2": 2.69, "asymmetry": 0.02, "isotope": "2H", "quadrupole_coupling_size_MHz": 0.186, "highest_NQR_line_MHz": 0.141}, "H13": {"Vzz_1e21_V_per_m2": 2.69, "asymmetry": 0.03, "isotope": "2H", "quadrupole_coupling_size_MHz": 0.186, "highest_NQR_line_MHz": 0.141}, "H14": {"Vzz_1e21_V_per_m2": 2.77, "asymmetry": 0.02, "isotope": "2H", "quadrupole_coupling_size_MHz": 0.192, "highest_NQR_line_MHz": 0.145}, "H15": {"Vzz_1e21_V_per_m2": 2.83, "asymmetry": 0.02, "isotope": "2H", "quadrupole_coupling_size_MHz": 0.195, "highest_NQR_line_MHz": 0.148}, "H16": {"Vzz_1e21_V_per_m2": 2.8, "asymmetry": 0.02, "isotope": "2H", "quadrupole_coupling_size_MHz": 0.194, "highest_NQR_line_MHz": 0.146}, "H17": {"Vzz_1e21_V_per_m2": 2.82, "asymmetry": 0.03, "isotope": "2H", "quadrupole_coupling_size_MHz": 0.195, "highest_NQR_line_MHz": 0.148}, "H18": {"Vzz_1e21_V_per_m2": 2.77, "asymmetry": 0.03, "isotope": "2H", "quadrupole_coupling_size_MHz": 0.192, "highest_NQR_line_MHz": 0.145}, "H19": {"Vzz_1e21_V_per_m2": 2.79, "asymmetry": 0.03, "isotope": "2H", "quadrupole_coupling_size_MHz": 0.193, "highest_NQR_line_MHz": 0.146}, "O1": {"Vzz_1e21_V_per_m2": 11.4, "asymmetry": 0.92, "isotope": "17O", "quadrupole_coupling_size_MHz": 7.07, "highest_NQR_line_MHz": 1.89}, "O2": {"Vzz_1e21_V_per_m2": -12.9, "asymmetry": 0.46, "isotope": "17O", "quadrupole_coupling_size_MHz": 7.99, "highest_NQR_line_MHz": 2.31}, "O3": {"Vzz_1e21_V_per_m2": -14.1, "asymmetry": 0.25, "isotope": "17O", "quadrupole_coupling_size_MHz": 8.7, "highest_NQR_line_MHz": 2.58}, "O4": {"Vzz_1e21_V_per_m2": -12.0, "asymmetry": 0.72, "isotope": "17O", "quadrupole_coupling_size_MHz": 7.44, "highest_NQR_line_MHz": 2.06}, "N1": {"Vzz_1e21_V_per_m2": 2.99, "asymmetry": 0.69, "Vzz_axis": "towards a neighbouring C", "isotope": "14N", "quadrupole_coupling_size_MHz": 1.48, "highest_NQR_line_MHz": 1.37}, "N2": {"Vzz_1e21_V_per_m2": -7.4, "asymmetry": 0.34, "Vzz_axis": "at 83° to the line to its nearest atom, an H", "isotope": "14N", "quadrupole_coupling_size_MHz": 3.66, "highest_NQR_line_MHz": 3.05}}}, "ground_state": {"method": "r²SCAN+rVV10", "program": "dft", "energy_above_hull_meV_per_atom": 85, "magnetic_order": "none"}, "notes_on_the_results": {"notes": ["By Löwdin's projections, N1's p orbital along the axis of Vzz holds 1.26 electrons, and the two across it 1.43 each on average; N2's p orbital along the axis of Vzz holds 1.61 electrons, and the two across it 1.24 each on average. These counts move charge from anions to cations, so they compare only between sites with like neighbours, and to about 0.03 electron. In our tests such counts followed large changes of a gradient, but not always those of about 10%.", "Where the asymmetry is near 1, Vzz's sign and axis say little.", "The remaining notes are on the crystal's structure and ground state.", "Its volume ends 7% smaller than in the measured structure from which it began. The calculation leaves out thermal and zero-point expansion."]}, "run_times": {"this_property": ["r²SCAN+rVV10 single point with electric field gradients (67 atoms, 72 k-points): 21 s on 16 vCPUs (AMD EPYC).", "r²SCAN+rVV10 single point (67 atoms, 72 k-points): 25 s on 16 vCPUs (AMD EPYC).", "Together these used 12 vCPU-minutes."]}}